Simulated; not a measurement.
{"material": "amorphous As₃₃Sb₂₆Se₄₁", "family": "selector and phase-change alloys", "design": {"base": "Se", "second": "Sb", "second_percent": 26, "third": "As", "third_percent": 33, "fourth": null, "fourth_percent": 0}, "nominal_atomic_percent": {"As": 33.0, "Sb": 26.0, "Se": 41.0}, "method": "One cell of this glass, which learned potentials quenched from the melt and DFT then relaxed. One cell's values scatter about the glass's. The melts were cooled under a load, which was chosen to bring six trial glasses near their measured densities. So fast a quench leaves more disorder than a real glass has, and the composition may really crystallise or unmix. VASP then calculated the cells in r²SCAN+rVV10 at one k-point, without spin. A cell counts as relaxed if no force is over 0.15 eV/Å. A learned potential proposes how the ions follow a strain or a field, and directions in which it slides are pinned. That can leave one cell's modulus a fifth too high. The moduli are Voigt's averages, an upper bound. Neighbours are counted within 0.4 Å of the sum of their covalent radii but not across four-membered rings, and their means are over the atoms. The mean bond length averages each kind of bond's median. The formation energy is from the elements' crystals and molecules, whose runs had their own cutoff and k-meshes, with no correction. The electrons' responses are plain r²SCAN's. The spectrum is of independent electrons on a finer mesh, with the empty bands raised by HSE06's shift. Tauc's line is fitted where α is 100,000 to 400,000 per cm. The index is at 1550 nm, from that spectrum alone. The index leaves out the defects' absorption, below the Tauc gap or under 0.25 eV in r²SCAN. A nearly gapless cell's index can be a fifth from the others'.", "check_against_measurements": {"summary": "Against measurements on chalcogenide films and glasses, this method's mean error, and its root-mean-square error in a change, were: density 3% low and 4% (32 cases, and 1 with no value); Young's modulus 14% low and 20% (32 cases); index 7% high and 11% (18 cases); dielectric constant κ 4% high and 24% (8 cases, and 2 with no value); Tauc gap 22% low and 29% (27 cases). Over amorphous materials of all sorts, they were 1% high and 2% for 50 bond lengths, and 1% high and 13% for 53 coordination numbers. Between like materials the Tauc gap did no better than predicting no change. There were too few cases to judge dielectric constant κ. No formation energy or thermal conductivity was compared.", "properties": {"density": {"bar": "met", "least_change_taken_as_resolved": "10%"}, "Young's modulus": {"bar": "missed, with an error in a change of 20%, against a bar of 13% and 44% for predicting no change", "least_change_taken_as_resolved": "22%"}, "refractive index": {"bar": "missed, with an error in a change of 11%, against a bar of 3.5% and 22% for predicting no change", "least_change_taken_as_resolved": "13%"}, "mean bond length": {"bar": "missed, with an error in a change of 2.7% among films, against a bar of 2% and 22% for predicting no change", "least_change_taken_as_resolved": "4%"}, "mean coordination number": {"bar": "missed, with an error in a change of 13% (15% among films), against a bar of 10% and 69% for predicting no change", "least_change_taken_as_resolved": "17%"}}, "failed": {"Tauc gap, between like materials": "an error in a change of 29%, against a bar of 9% and 24% for predicting no change"}}, "atoms_in_the_cell": {"As": 34, "Sb": 26, "Se": 42}, "density_g_per_cm3": 5.027, "youngs_modulus_gpa": 18.824, "mean_coordination": 2.608, "mean_bond_length_angstrom": 2.573, "formation_energy_ev_per_atom": -0.043, "bulk_modulus_gpa": 16.873, "shear_modulus_gpa": 7.162, "failures": [], "structure_from_the_learned_potential": {"cubic_cell_side_angstrom": 14.284, "positions_angstrom": {"As": [[8.115, 12.035, 1.557], [8.1, 6.164, 9.56], [8.414, 8.49, 8.563], [5.518, 2.961, 2.425], [7.856, 6.97, 4.519], [7.253, 0.433, 9.032], [5.027, 4.27, 13.388], [5.605, 7.174, 3.281], [6.474, 6.944, 1.011], [5.114, 4.824, 3.981], [2.757, 7.59, 5.591], [12.166, 3.781, 4.102], [7.101, 5.439, 11.67], [13.621, 6.937, 3.002], [7.471, 3.833, 1.094], [0.243, 9.133, 3.644], [10.737, 4.99, 2.473], [12.947, 11.855, 4.714], [5.024, 0.223, 7.962], [13.511, 5.605, 5.08], [1.639, 6.142, 2.232], [4.371, 6.529, 14.136], [10.952, 7.433, 12.032], [13.527, 2.49, 2.444], [8.114, 1.656, 0.092], [12.156, 1.066, 12.954], [12.531, 14.217, 4.157], [4.007, 9.692, 6.181], [0.606, 8.782, 6.071], [8.834, 3.574, 3.134], [7.39, 4.572, 4.933], [1.303, 12.306, 13.553], [2.55, 8.272, 3.239], [13.331, 7.496, 11.077]], "Sb": [[10.717, 11.05, 1.511], [11.63, 11.087, 6.992], [6.068, 13.594, 4.461], [6.515, 9.578, 0.606], [0.671, 13.83, 9.697], [8.223, 3.056, 7.411], [5.187, 7.364, 11.692], [13.586, 10.086, 12.244], [4.619, 3.653, 9.222], [0.335, 2.24, 12.823], [9.402, 1.859, 11.629], [2.019, 10.006, 9.318], [10.953, 13.218, 10.172], [0.704, 4.445, 9.494], [6.841, 12.363, 10.341], [10.629, 7.387, 3.698], [5.789, 0.617, 13.44], [1.592, 1.965, 6.971], [11.27, 0.98, 6.295], [3.732, 11.271, 12.866], [8.697, 0.238, 2.369], [1.758, 4.781, 4.578], [8.886, 5.859, 13.551], [10.713, 5.328, 9.015], [2.924, 14.202, 2.132], [12.496, 6.762, 14.243]], "Se": [[10.056, 4.865, 6.563], [9.939, 8.432, 1.43], [7.598, 13.14, 12.689], [2.432, 9.218, 11.823], [10.088, 13.123, 7.196], [2.04, 0.242, 12.953], [11.269, 14.06, 2.079], [10.933, 9.78, 12.327], [12.865, 11.592, 9.302], [10.693, 8.04, 8.323], [6.868, 9.293, 12.348], [9.152, 11.286, 10.028], [3.753, 3.048, 0.828], [7.279, 11.345, 3.728], [5.152, 13.266, 1.109], [4.308, 9.116, 8.511], [0.261, 13.999, 7.09], [0.052, 3.935, 0.807], [13.822, 9.013, 0.291], [2.79, 5.154, 8.098], [3.481, 4.525, 11.587], [12.859, 1.744, 10.726], [6.158, 5.639, 8.259], [2.245, 1.71, 9.565], [6.884, 2.116, 10.761], [13.718, 3.378, 7.5], [0.047, 5.915, 12.504], [3.504, 13.138, 4.42], [2.903, 12.392, 9.696], [12.002, 12.959, 12.688], [8.803, 1.339, 5.568], [10.509, 4.132, 12.418], [10.91, 10.748, 4.089], [6.113, 12.606, 6.86], [1.169, 2.311, 3.883], [7.309, 8.405, 6.378], [10.233, 2.484, 9.102], [1.853, 10.857, 6.205], [3.94, 9.853, 0.739], [5.172, 2.061, 6.476], [1.241, 12.268, 1.655], [13.927, 6.871, 8.873]]}}, "structure_relaxed_by_dft": {"cubic_cell_side_angstrom": 14.395, "positions_angstrom": {"As": [[8.149, 12.145, 1.544], [7.903, 5.894, 9.429], [7.961, 8.369, 8.824], [5.72, 2.861, 2.896], [7.929, 7.09, 4.702], [7.592, 0.193, 9.054], [4.708, 4.128, 13.919], [5.575, 7.025, 3.663], [6.259, 6.905, 1.278], [5.403, 4.673, 4.526], [2.306, 7.725, 5.693], [12.365, 4.044, 4.065], [7.019, 5.272, 11.651], [13.69, 7.305, 3.033], [7.531, 3.732, 1.454], [0.323, 9.54, 3.388], [10.801, 5.198, 2.517], [12.908, 11.966, 4.601], [5.303, 14.329, 8.123], [13.815, 5.828, 5.043], [1.52, 6.536, 1.982], [4.178, 6.508, 14.385], [10.662, 7.401, 12.215], [13.57, 2.845, 2.233], [8.465, 1.577, 0.66], [12.165, 1.012, 13.091], [12.745, 0.025, 4.365], [3.902, 9.588, 6.216], [0.371, 9.314, 5.858], [9.029, 3.714, 3.422], [7.745, 4.714, 5.343], [1.495, 12.619, 13.055], [2.574, 8.506, 3.314], [13.221, 7.467, 10.432]], "Sb": [[10.685, 11.056, 1.42], [11.748, 10.894, 6.83], [5.876, 13.522, 4.238], [6.259, 9.554, 0.756], [0.561, 13.967, 9.497], [9.112, 3.394, 7.983], [5.138, 7.193, 11.914], [13.33, 9.959, 12.121], [4.819, 3.332, 9.022], [1.233, 2.056, 13.657], [9.896, 2.09, 11.917], [1.833, 10.035, 9.284], [10.811, 13.179, 9.958], [0.924, 4.562, 9.161], [6.86, 12.542, 10.636], [10.88, 7.63, 3.624], [6.269, 0.72, 13.75], [1.692, 1.967, 6.817], [11.502, 0.525, 6.729], [3.661, 11.071, 12.647], [8.876, 0.006, 2.852], [1.858, 4.98, 4.196], [8.726, 6.094, 13.543], [10.955, 6.066, 9.54], [2.91, 14.309, 1.679], [12.554, 6.611, 14.032]], "Se": [[10.775, 5.156, 7.008], [9.868, 8.548, 1.45], [7.985, 13.42, 12.796], [2.178, 9.116, 11.752], [9.98, 12.793, 6.927], [2.915, 0.154, 12.709], [11.428, 0.226, 2.357], [10.71, 9.755, 12.476], [12.799, 11.606, 9.151], [10.337, 8.46, 8.663], [6.878, 8.988, 12.655], [9.016, 11.257, 10.144], [3.712, 3.334, 1.588], [7.134, 11.246, 3.595], [5.315, 13.378, 1.083], [4.195, 9.217, 8.602], [0.372, 13.988, 6.895], [0.081, 4.4, 0.707], [13.794, 8.906, 0.011], [2.867, 4.698, 7.47], [2.801, 3.816, 12.442], [13.858, 2.054, 11.717], [5.874, 5.608, 8.196], [2.248, 1.624, 9.385], [6.961, 2.065, 10.408], [13.894, 3.379, 7.319], [14.138, 5.974, 12.029], [3.295, 13.339, 4.086], [2.704, 12.433, 9.785], [12.018, 13.122, 12.365], [9.277, 1.634, 6.039], [10.587, 4.197, 13.302], [10.656, 11.33, 3.993], [5.8, 12.478, 6.654], [1.09, 2.5, 3.675], [7.152, 8.504, 6.536], [11.074, 2.743, 9.657], [1.971, 11.092, 6.318], [3.696, 9.942, 0.606], [5.338, 1.963, 6.801], [1.208, 12.436, 1.057], [0.345, 7.128, 8.593]]}}, "run_times": ["melt and quench on a learned NEP in LAMMPS, and an anneal on PET-MAD-S 1.6, 6 runs (98 to 102 atoms): 1,310 to 1,411 s each on 4 vCPUs (AMD EPYC).", "r²SCAN+rVV10 relaxation in VASP, 6 runs (98 to 102 atoms): 488 to 1,453 s each on 16 vCPUs (AMD EPYC, Intel Xeon).", "r²SCAN response to a field in VASP, 3 runs (98 to 102 atoms): 1,302 to 6,201 s each on 16 vCPUs (AMD EPYC, Intel Xeon).", "r²SCAN+rVV10 force constants in VASP, 3 runs (98 to 102 atoms): 456 to 1,061 s each on 16 vCPUs (AMD EPYC, Intel Xeon).", "r²SCAN+rVV10 elastic constants in VASP, 6 runs (98 to 102 atoms): 638 to 1,163 s each on 16 vCPUs (AMD EPYC, Intel Xeon).", "HSE06 levels in VASP, 4 runs (98 to 102 atoms): 212 to 258 s each on 16 vCPUs (AMD EPYC).", "r²SCAN optical spectrum in VASP, 4 runs (98 to 102 atoms): 411 to 770 s each on 16 vCPUs (AMD EPYC, Intel Xeon).", "r²SCAN response to a field in VASP, with no result: 4,260 s on 16 vCPUs (AMD EPYC)."]}